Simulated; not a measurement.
{"formula": "V12Ga3Sb", "space_group": "Pmmm", "property": "altermagnetism and spin splitting", "method": {"name": "r²SCAN", "program": "dft", "known_error": "Its classing of a given order agreed with a second analysis for all 137 antiferromagnets in our tests, so it is as sure as the calculated order and structure."}, "notes": ["In the calculated order, spins are opposed in all of the V1–V1 pairs at 2.36 Å and in all of the V5–V5 pairs at 2.38 Å. An element's sites are numbered as they come in the structure. The real crystal's pattern can be another.", "The values leave out spin–orbit coupling.", "The remaining notes are on the crystal's structure and ground state.", "r²SCAN can give a metal moments that are too large, or that the real one lacks, and can choose the wrong order."], "caution": "The crystal's structure or ground state is in some doubt; see the notes after the results.", "values": {"is_altermagnet": false, "largest_spin_moment_within_a_sphere_μB": 1.01}, "structure": {"cell": {"a": 4.808, "b": 4.836, "c": 9.642}, "sites": [["V", "2i", 0.2545, 0, 0], ["V", "2j", 0.237, 0, 0.5], ["V", "2r", 0, 0.5, 0.1212], ["V", "2r", 0, 0.5, 0.3639], ["V", "4v", 0.5, 0.2464, 0.2427], ["Ga", "1f", 0.5, 0.5, 0], ["Ga", "2q", 0, 0, 0.2495], ["Sb", "1h", 0.5, 0.5, 0.5]], "relaxed_in": "r²SCAN", "starting_structure": "a calculated one from the Alexandria database"}, "ground_state": {"method": "r²SCAN", "program": "dft", "energy_above_hull_meV_per_atom": 41, "magnetic_order": "antiferromagnetic"}, "notes_on_the_results": {"notes": ["It isn't an altermagnet, since a translation takes one spin's atoms to the other's, which makes the two spins' bands the same at every k-point. None of the orders that were searched is one.", "The remaining notes are on the crystal's structure and ground state.", "In its magnetic order, a distortion shifts atoms by up to 0.03 Å, which is averaged out in the structure that is given."]}}